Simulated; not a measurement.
{"formula": "GdPdBi", "space_group": "F-43m", "property": "the elastic constants, and the bulk, shear and Young's moduli", "method": {"name": "small strains, starting from the crystal as relaxed in r²SCAN+rVV10", "program": "our DFT code", "run_in": "r²SCAN+rVV10", "as_run": ["Our DFT code strained the relaxed crystal, in r²SCAN+rVV10."], "in_general": "The cell is strained slightly along each independent direction, its atoms are relaxed, and the elastic constants are read from the stresses, in the ground state's own method and magnetic order. The moduli are Hill's means for a dense polycrystal at 0 K. They say how a perfect crystal gives at first, and nothing of when it yields or breaks. Our DFT code, VASP or ABINIT gives the forces and stresses, and our own scripts fit the constants to them. Outside our DFT code they also relax the atoms, and they correct VASP's stress for its cutoff."}, "notes": ["Our DFT code strained the relaxed crystal, in r²SCAN+rVV10."], "values": {"bulk_modulus_in_GPa": 88, "shear_modulus_in_GPa": 42, "Young's_modulus_in_GPa": 109}, "structure": {"cell": {"a": 6.694}, "sites": [["Gd", "4a", 0, 0, 0], ["Pd", "4c", 0.25, 0.25, 0.25], ["Bi", "4b", 0.5, 0.5, 0.5]], "relaxed_in": "r²SCAN+rVV10", "starting_structure": "a calculated one from the Materials Project"}, "notes_on_the_results": {"notes": ["Elastic constants in GPa (atoms relaxed under strains of about 1%, averaged over magnetic domains): C₁₁ = 145, C₁₂ = 60.3, C₄₄ = 42.0.", "A polycrystal, by Hill's mean: bulk modulus 88.4 GPa, shear modulus 42.1 GPa, Young's modulus 109 GPa, Poisson's ratio 0.29."]}, "run_times": {"this_calculation": ["Our DFT code, r²SCAN+rVV10 relaxation in a fixed cell for the elastic constants, 5 runs (6 atoms, 14×14×14 k-mesh, spin-polarised): from 1.9 min to 9.2 min (both of those: 3 steps) on 16 vCPUs, summing to 27 min."]}}